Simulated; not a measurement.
{"formula": "Cu2CdSiTe2Se2", "space_group": "Fmm2", "property": "point defect", "of": {"defect": "Se vacancy"}, "method": {"name": "DD-RSH-CAM supercell at one k-point, with the atoms held where r²SCAN+rVV10 left them after a search in PBEsol, and corrected for its size", "program": "VASP 6.6.1, with our DFT code for the band gap and the permittivities, our DFT code for the step to the valence-band top, and pydefect 0.10.1 for the correction", "known_error": "Seven anion vacancies' levels were 0.2 eV from measured ones on average. Any check of this hybrid's levels against measurement, here or in the notes, used r²SCAN's step from the supercell's highest filled level to the valence-band top. None was repeated with the hybrid's own step, which is used here. That step is calculated in our DFT code, and is taken to be the same in VASP."}, "notes": ["Charges from +2 to −4 were calculated, in a supercell of 48 atoms whose images lie 11.0 Å apart. There, at one mean-value k-point, away from Γ, VASP relaxed 21 defect structures with PBEsol, and then, with r²SCAN+rVV10, the best at each charge that the defect held. A relaxation stops, often at its first step in the second functional, once it is predicted to gain under 4 meV more in the first or 8 meV in the second, and that gain is counted. One that runs out of steps may have up to 50 meV left. The size correction (after Kumagai and Oba) uses a static permittivity of 11.5 to 12.5 by axis.", "The remaining notes are on the crystal's structure and ground state.", "r²SCAN+rVV10 puts Cu's and Ag's filled d levels too high, so such a compound's gap is typically 0.6 to 1.1 eV too narrow, and can close."], "caution": "Some of these results are doubtful; see the notes after them.", "structure": {"cell": {"a": 8.347, "b": 8.419, "c": 11.27}, "sites": [["Cu", "8b", 0.25, 0.25, 0], ["Cd", "4a", 0, 0, 0.2271], ["Si", "4a", 0, 0, 0.7296], ["Te", "8c", 0, 0.2308, 0.8715], ["Se", "8d", 0.2215, 0, 0.6047]], "relaxed_in": "r²SCAN+rVV10", "starting_structure": "a calculated one from the Open Quantum Materials Database"}, "values": {"host_band_gap_eV": 1.46, "stable_charges": null, "transition_levels": [{"charges": "+2/0", "above_valence_band_eV": 0.1, "below_conduction_band_eV": 1.36}, {"charges": "0/-2", "above_valence_band_eV": null, "below_conduction_band_eV": null}]}, "ground_state": {"method": "r²SCAN+rVV10", "program": "our DFT code", "energy_above_hull_meV_per_atom": 32, "magnetic_order": "none"}, "notes_on_the_results": {"notes": ["VASP then ran DD-RSH-CAM on six of the defect's structures and on the perfect cell, with the atoms held. Those are the states that were stable in r²SCAN or might become so, and the hybrid hasn't tested any other charge. The valence-band top is the perfect cell's highest level, moved by DD-RSH-CAM's own step from its k-point to the true top, and the gap of 1.5 eV is DD-RSH-CAM's by our DFT code. These values leave out spin–orbit coupling, which narrows the ground state's gap by 0.09 eV. The step from the perfect cell's highest filled level to the valence-band top is 0.26 eV, by two DD-RSH-CAM runs in our DFT code on r²SCAN+rVV10's structures: the perfect supercell at its one k-point, and the crystal's own cell on a k-mesh. Having only one k-point shifts that level, usually downwards through the exact exchange, and counting the step from it cancels that error. DD-RSH-CAM's share of exact exchange falls from 100% at short range to 10% at long range, which is the inverse of the crystal's electronic permittivity, and is half way between at 0.4 Å. In our tests DD-RSH-CAM gives Cu₂O its measured gap, but makes those of CuCl, CuBr and CuI 0.5 to 0.8 eV too wide.", "The study in r²SCAN has these doubts. At a charge of −1 the search missed a lower structure, that of the next charge, so its energy and levels aren't settled. That charge may be the lowest in mid-gap, so the energy there isn't settled. The hybrid ran only on its structures, so a level beside a charge of −1 isn't settled here either.", "As the Fermi level rises through the gap, the defect's charge seems to go from +2 to 0, then −2. (+2/0) lies 0.10 eV above the valence-band top and 1.36 eV below the conduction-band bottom. It takes more than one electron at once, and there the charge +1 lies at most 0.10 eV higher (which is what a free hole adds to the charge of 0), so the size of any negative U isn't known. (0/−2) isn't settled, and came out 1.30 eV above the valence-band top and 0.15 eV below the conduction-band bottom. It takes more than one electron at once (negative U), and there the charge −1 lies 0.13 eV higher.", "Counting from the valence-band top, the study from r²SCAN+rVV10's energies, in HSE06's gap of 1.2 eV, has (0/−2) at 0.95 eV. That puts (0/−2) 0.23 eV below HSE06's conduction-band bottom. Not all of that study's levels are settled.", "At a charge of +2, its nearest Si (at first 2.32 Å away) moves about 0.15 Å outwards, its 2 nearest Cu (at first 2.42 Å away) move about 0.75 Å outwards, and its nearest Cd (at first 2.70 Å away) moves about 0.7 Å outwards. At a charge of 0, one Cd atom nearby moves 1.4 Å towards the site, and then has 1 Si at 2.66 Å and 2 Te at 2.98 Å. At a charge of −2, one Cu atom nearby moves 2.0 Å, into the empty site, and then has 1 Si at 2.27 Å, 1 Cu at 2.48 Å and 1 Cd at 2.59 Å.", "At a charge of +2, DD-RSH-CAM leaves a force of 0.9 eV/Å, net of any in the perfect cell, on an atom, so that state might gain up to some tenths of an eV by relaxing.", "That near the valence-band top, and at so high a charge, (+2/0) may not lie in the gap at all, given the error of the correction for the cell's size. That near the conduction-band bottom, and at so high a charge, (0/−2) may not lie in the gap at all, given the error of the correction for the cell's size.", "At a charge of −2 it has in effect become Cu on Se's site beside a vacancy of Cu. No barrier to that change was calculated, so a plain vacancy may persist, with other levels. Only the nearest neighbours are listed, so longer bonds may be left out."]}, "run_times": {"this_property": ["Our DFT code, r²SCAN DFPT permittivity and Born charges with their ground state (8 atoms, 200 k-points, further k-points of its own for the field's response): 70 s on 16 vCPUs (AMD EPYC).", "Our DFT code, RPA@r²SCAN dielectric matrix at one q-point with its ground state (8 atoms, 4 k-points, 826 empty bands, 150 eV screening cutoff): 30 s on 16 vCPUs (AMD EPYC).", "Our DFT code, DD-RSH-CAM single point (8 atoms, 75 k-points): 50 s on 16 vCPUs (AMD EPYC).", "Our DFT code, DD-RSH-CAM's screened stand-in single point with band energies (8 atoms, 75 k-points, bands at 1 k-point): 92 s on 16 vCPUs (AMD EPYC).", "Our DFT code, r²SCAN single point, 2 runs (8 atoms): 12 s (4×4×4 k-mesh) and 23 s (200 k-points) on 4 vCPUs (AMD EPYC).", "Our DFT code, r²SCAN single point with band energies, 4 runs (8 atoms): from 16 s (5×5×5 k-mesh, bands at 4 k-points) to 46 s (128 k-points, bands at 110 k-points) on 4 vCPUs (AMD EPYC), summing to 99 s.", "Our DFT code, HSE06 single point with band energies (8 atoms, 75 k-points, bands at 1 k-point): 63 s on 16 vCPUs (AMD EPYC).", "Our DFT code, r²SCAN DFPT Γ-point phonons, permittivity and Born charges with their ground state (8 atoms, 200 k-points, further k-points of its own for the field's response): 97 s on 16 vCPUs (AMD EPYC).", "pydefect, finite-size charge corrections, 28 runs: 2 to 3 s each on 4 vCPUs (AMD EPYC), summing to 65 s.", "Our DFT code, DD-RSH-CAM single point of the perfect supercell for the step to the valence-band top (48 atoms, 1 k-point): 15 s on 16 vCPUs (Intel Xeon).", "Our DFT code, DD-RSH-CAM single point with band edges for the step to the valence-band top (8 atoms, 125 k-points): 37 s on 16 vCPUs (Intel Xeon).", "Its runs, timed or not, include those on the perfect crystal, and the semilocal search for the defect's structures."]}}